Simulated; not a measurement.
{"series": "Wet etching by water, with 2 further water molecules: Si–NH₂, with NH₂ or OH on the centre", "what_changes": "the number of OH groups on the centre", "about": "These values are gathered from the members' own records, and the series may have further members that aren't given here. A pair of members is compared in the methods that have both. The methods disagree on it if two put it in opposite orders, each by more than any stated margin, and it's otherwise too close to tell if one is within that margin. Signs are counted likewise. A percentage is null where the mean size is within the margin. Agreement between methods doesn't show that they're right.", "quantities": [{"quantity": "the free-energy barrier at 25 °C, in kJ/mol, as the largest rise from the separate reactants, their complex or an intermediate", "methods_and_checks": ["Each cluster is a free molecule, whose name gives the bond that breaks after a dash, or as atoms 1 and 2 of its SMILES, and one step's rate isn't a film's etch rate. The functionals' values are def2-TZVPD single points by PySCF 2.15.1, in SMD water unless another continuum is named, on B3LYP-D4's structures, which a learned potential proposed, and with B3LYP-D4's vibrations. Any CCSD(T) is Psi4 1.11's DLPNO, with MP2's correction to the basis limit and ωB97M-V's solvation. The separate reactants are the cluster alone, and the etchant with its waters, each at 1 mol/L but for water, which is pure. Every method's barrier is along the path whose top is the lowest found by ωB97M-V, though it may start from a minimum beside that path, and every method's highest free energy is on that same path, which needn't be the lowest by the other methods. These calculations missed their check against measurements. ωB97M-V's barriers are 13 kJ/mol (17%) off on average for molecules in water, and order 49 of 53 clearly different pairs rightly, but its differences are about as far off as the measured ones are large. Against films' etch rates it's 27 kJ/mol (30%) off for Si, Ge and their compounds, and 44 (54%) too low for metals' oxides. It orders only 24 of 35 clear pairs of films rightly, and wrongly makes nitride faster than silica in dilute HF, and Ge slower than Si in H₂O₂."], "members": [{"member": "Si(NH₂)₃–NH₂", "note": "Associative.", "ωB97M-V": 79.9, "PBE0-D3(BJ)": 76.8, "r²SCAN-D4": 67.9, "LC-ωPBE-D3(BJ)": 79.9, "CCSD(T)": 89.5, "ωB97M-V in C-PCM": 82.2}, {"member": "Si(OH)₃–NH₂", "note": "Associative.", "ωB97M-V": 60.3, "PBE0-D3(BJ)": 50.0, "r²SCAN-D4": 38.3, "LC-ωPBE-D3(BJ)": 54.8, "CCSD(T)": 68.1, "ωB97M-V in C-PCM": 63.8}], "agreement": {"margin": 4.0, "all methods": {"on_each_member's_sign": {"agree": 2, "disagree": 0}, "on_each_pair's_order": {"agree": 1, "disagree": 0}}, "PBE0-D3(BJ) against ωB97M-V": {"on_each_member's_sign": {"agree": 2, "disagree": 0}, "on_each_pair's_order": {"agree": 1, "disagree": 0}, "mean_difference": -6.7, "mean_absolute_difference_as_percent_of_the_mean_size": 9.6, "mean_absolute_difference_in_changes_between_members_as_percent_of_their_mean_size": 36.7}, "r²SCAN-D4 against ωB97M-V": {"on_each_member's_sign": {"agree": 2, "disagree": 0}, "on_each_pair's_order": {"agree": 1, "disagree": 0}, "mean_difference": -17.0, "mean_absolute_difference_as_percent_of_the_mean_size": 24.3, "mean_absolute_difference_in_changes_between_members_as_percent_of_their_mean_size": 51.0}, "LC-ωPBE-D3(BJ) against ωB97M-V": {"on_each_member's_sign": {"agree": 2, "disagree": 0}, "on_each_pair's_order": {"agree": 1, "disagree": 0}, "mean_difference": -2.75, "mean_absolute_difference_as_percent_of_the_mean_size": 3.9, "mean_absolute_difference_in_changes_between_members_as_percent_of_their_mean_size": 28.1}, "CCSD(T) against ωB97M-V": {"on_each_member's_sign": {"agree": 2, "disagree": 0}, "on_each_pair's_order": {"agree": 1, "disagree": 0}, "mean_difference": 8.7, "mean_absolute_difference_as_percent_of_the_mean_size": 12.4, "mean_absolute_difference_in_changes_between_members_as_percent_of_their_mean_size": 9.2}, "ωB97M-V in C-PCM against ωB97M-V": {"on_each_member's_sign": {"agree": 2, "disagree": 0}, "on_each_pair's_order": {"agree": 1, "disagree": 0}, "mean_difference": 2.9, "mean_absolute_difference_as_percent_of_the_mean_size": 4.1, "mean_absolute_difference_in_changes_between_members_as_percent_of_their_mean_size": 6.1}}}, {"quantity": "the path's highest free energy above the separate reactants at 25 °C, in kJ/mol", "methods_and_checks": ["Each cluster is a free molecule, whose name gives the bond that breaks after a dash, or as atoms 1 and 2 of its SMILES, and one step's rate isn't a film's etch rate. The functionals' values are def2-TZVPD single points by PySCF 2.15.1, in SMD water unless another continuum is named, on B3LYP-D4's structures, which a learned potential proposed, and with B3LYP-D4's vibrations. Any CCSD(T) is Psi4 1.11's DLPNO, with MP2's correction to the basis limit and ωB97M-V's solvation. The separate reactants are the cluster alone, and the etchant with its waters, each at 1 mol/L but for water, which is pure. Every method's barrier is along the path whose top is the lowest found by ωB97M-V, though it may start from a minimum beside that path, and every method's highest free energy is on that same path, which needn't be the lowest by the other methods. These calculations missed their check against measurements. ωB97M-V's barriers are 13 kJ/mol (17%) off on average for molecules in water, and order 49 of 53 clearly different pairs rightly, but its differences are about as far off as the measured ones are large. Against films' etch rates it's 27 kJ/mol (30%) off for Si, Ge and their compounds, and 44 (54%) too low for metals' oxides. It orders only 24 of 35 clear pairs of films rightly, and wrongly makes nitride faster than silica in dilute HF, and Ge slower than Si in H₂O₂."], "members": [{"member": "Si(NH₂)₃–NH₂", "ωB97M-V": 79.9, "PBE0-D3(BJ)": 76.8, "r²SCAN-D4": 67.9, "LC-ωPBE-D3(BJ)": 79.9, "CCSD(T)": 89.5, "ωB97M-V in C-PCM": 82.2}, {"member": "Si(OH)₃–NH₂", "ωB97M-V": 60.3, "PBE0-D3(BJ)": 50.0, "r²SCAN-D4": 38.0, "LC-ωPBE-D3(BJ)": 54.8, "CCSD(T)": 68.1, "ωB97M-V in C-PCM": 63.8}], "agreement": {"margin": 4.0, "all methods": {"on_each_member's_sign": {"agree": 2, "disagree": 0}, "on_each_pair's_order": {"agree": 1, "disagree": 0}}, "PBE0-D3(BJ) against ωB97M-V": {"on_each_member's_sign": {"agree": 2, "disagree": 0}, "on_each_pair's_order": {"agree": 1, "disagree": 0}, "mean_difference": -6.7, "mean_absolute_difference_as_percent_of_the_mean_size": 9.6, "mean_absolute_difference_in_changes_between_members_as_percent_of_their_mean_size": 36.7}, "r²SCAN-D4 against ωB97M-V": {"on_each_member's_sign": {"agree": 2, "disagree": 0}, "on_each_pair's_order": {"agree": 1, "disagree": 0}, "mean_difference": -17.1, "mean_absolute_difference_as_percent_of_the_mean_size": 24.5, "mean_absolute_difference_in_changes_between_members_as_percent_of_their_mean_size": 52.6}, "LC-ωPBE-D3(BJ) against ωB97M-V": {"on_each_member's_sign": {"agree": 2, "disagree": 0}, "on_each_pair's_order": {"agree": 1, "disagree": 0}, "mean_difference": -2.75, "mean_absolute_difference_as_percent_of_the_mean_size": 3.9, "mean_absolute_difference_in_changes_between_members_as_percent_of_their_mean_size": 28.1}, "CCSD(T) against ωB97M-V": {"on_each_member's_sign": {"agree": 2, "disagree": 0}, "on_each_pair's_order": {"agree": 1, "disagree": 0}, "mean_difference": 8.7, "mean_absolute_difference_as_percent_of_the_mean_size": 12.4, "mean_absolute_difference_in_changes_between_members_as_percent_of_their_mean_size": 9.2}, "ωB97M-V in C-PCM against ωB97M-V": {"on_each_member's_sign": {"agree": 2, "disagree": 0}, "on_each_pair's_order": {"agree": 1, "disagree": 0}, "mean_difference": 2.9, "mean_absolute_difference_as_percent_of_the_mean_size": 4.1, "mean_absolute_difference_in_changes_between_members_as_percent_of_their_mean_size": 6.1}}}, {"quantity": "the free energy of the whole reaction with the neutral reagent, between separate molecules with no explicit water at 25 °C, in kJ/mol", "methods_and_checks": ["Each cluster is a free molecule, whose name gives the bond that breaks after a dash, or as atoms 1 and 2 of its SMILES, and one step's rate isn't a film's etch rate. The functionals' values are def2-TZVPD single points by PySCF 2.15.1, in SMD water unless another continuum is named, on B3LYP-D4's structures, which a learned potential proposed, and with B3LYP-D4's vibrations. Any CCSD(T) is Psi4 1.11's DLPNO, with MP2's correction to the basis limit and ωB97M-V's solvation. The separate reactants are the cluster alone, and the etchant with its waters, each at 1 mol/L but for water, which is pure.", "Against eight measured equilibria, ωB97M-V's net reactions are 28 kJ/mol (109%) too favourable for the four in which HF replaces a borate's OH, and 6 (47%) off on average for the rest."], "members": [{"member": "Si(NH₂)₃–NH₂", "ωB97M-V": -51.2, "PBE0-D3(BJ)": -48.8, "r²SCAN-D4": -53.6, "LC-ωPBE-D3(BJ)": -48.7, "CCSD(T)": -50.5, "ωB97M-V in C-PCM": -54.9}, {"member": "Si(OH)₃–NH₂", "ωB97M-V": -44.4, "PBE0-D3(BJ)": -42.2, "r²SCAN-D4": -47.3, "LC-ωPBE-D3(BJ)": -41.1, "CCSD(T)": -44.9, "ωB97M-V in C-PCM": -50.0}], "agreement": {"margin": 4.0, "all methods": {"on_each_member's_sign": {"agree": 2, "disagree": 0}, "on_each_pair's_order": {"agree": 1, "disagree": 0}}, "PBE0-D3(BJ) against ωB97M-V": {"on_each_member's_sign": {"agree": 2, "disagree": 0}, "on_each_pair's_order": {"agree": 1, "disagree": 0}, "mean_difference": 2.3, "mean_absolute_difference_as_percent_of_the_mean_size": 4.8, "mean_absolute_difference_in_changes_between_members_as_percent_of_their_mean_size": 2.9}, "r²SCAN-D4 against ωB97M-V": {"on_each_member's_sign": {"agree": 2, "disagree": 0}, "on_each_pair's_order": {"agree": 1, "disagree": 0}, "mean_difference": -2.65, "mean_absolute_difference_as_percent_of_the_mean_size": 5.5, "mean_absolute_difference_in_changes_between_members_as_percent_of_their_mean_size": 7.4}, "LC-ωPBE-D3(BJ) against ωB97M-V": {"on_each_member's_sign": {"agree": 2, "disagree": 0}, "on_each_pair's_order": {"agree": 1, "disagree": 0}, "mean_difference": 2.9, "mean_absolute_difference_as_percent_of_the_mean_size": 6.1, "mean_absolute_difference_in_changes_between_members_as_percent_of_their_mean_size": 11.8}, "CCSD(T) against ωB97M-V": {"on_each_member's_sign": {"agree": 2, "disagree": 0}, "on_each_pair's_order": {"agree": 1, "disagree": 0}, "mean_difference": 0.1, "mean_absolute_difference_as_percent_of_the_mean_size": 1.3, "mean_absolute_difference_in_changes_between_members_as_percent_of_their_mean_size": 17.6}, "ωB97M-V in C-PCM against ωB97M-V": {"on_each_member's_sign": {"agree": 2, "disagree": 0}, "on_each_pair's_order": {"agree": 1, "disagree": 0}, "mean_difference": -4.65, "mean_absolute_difference_as_percent_of_the_mean_size": 9.7, "mean_absolute_difference_in_changes_between_members_as_percent_of_their_mean_size": 27.9}}}]}